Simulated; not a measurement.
{"formula": "CrB4", "space_group": "Immm", "property": "pair of antisites", "of": {"defect": "B and Cr on each other's sites", "ends_as": "another defect, in which an exchanged atom lies far from the site that it was given", "charge": 0}, "method": {"name": "r²SCAN supercell, relaxed in a fixed cell", "program": "dft", "known_error": "It wasn't checked against measurement; in seven tests a larger cell changed it by up to 0.34 eV, and may change it by more where the two atoms aren't neighbours or leave their sites."}, "notes": ["Two nearby atoms of unlike elements, from among B and Cr, were exchanged in a supercell of 90 atoms that repeats every 9.5 Å, and all atoms were relaxed in the fixed cell.", "The remaining notes are on the crystal's structure and ground state.", "A real form can lie above another if it is made at high pressure or temperature. DFT can also misrank two forms, as r²SCAN puts rutile above anatase, and hcp Co above bcc.", "r²SCAN puts the magnetic metals Cr, Fe and Co too low in energy beside many of their compounds, so one that has been made can seem unstable, most of all where that element is among its competing phases."], "caution": "Some of these results are doubtful; see the notes after them.", "structure": {"cell": {"a": 2.85, "b": 4.731, "c": 5.46}, "sites": [["Cr", "2a", 0, 0, 0], ["B", "8l", 0, 0.1961, 0.3422]], "relaxed_in": "r²SCAN", "starting_structure": "a calculated one from the Materials Project"}, "values": {"energy_to_exchange_two_nearby_atoms_eV": 6.25}, "ground_state": {"method": "r²SCAN", "program": "dft", "energy_above_hull_meV_per_atom": 9, "magnetic_order": "none"}, "notes_on_the_results": {"notes": ["The cheapest pair is B–Cr (2.20 Å), whose exchange takes 6.25 eV.", "The exchanged Cr ends 0.9 Å from the site that it was given, so the energy is that of what the swap turns into, and not of a plain pair of antisites. The distances that shorten by 0.4 Å or more, to under 3.6 Å, are 1 B–Cr from 2.85 to 2.15 Å, 2 B–B from 2.20 to 1.78 Å, 1 B–Cr from 3.33 to 2.36 Å, 1 B–Cr from 3.12 to 2.39 Å, 1 B–B from 2.53 to 1.86 Å, 1 B–Cr from 3.40 to 2.84 Å and 19 more, which may include new bonds. Besides, 1 B and 1 Cr move by 0.8 to 0.9 Å.", "The exchanged atoms' moments: Cr +1.1 μB, against +0.0 on its own site. Each is counted in a sphere whose size follows the atom's shortest bond, so part of a change can come from that. It has a moment of 1.25 μB.", "A learned potential (PET-OMat) gave DFT its first guesses, and found no other low minimum by pushing the atoms around this pair, leaving aside any in which it goes back. Also relaxed: B–Cr (2.09 Å) from its first guess, 0.42 eV higher; B–Cr (2.09 Å) from a pushed guess, 0.46 eV higher. That comparison is only on the relaxation's coarser k-points.", "The remaining notes are on the crystal's structure and ground state.", "The crystal lies 9 meV per atom above another structure of this formula, one from the Materials Project in space group Pnnm."]}, "run_times": {"this_property": ["The learned potential PET-OMat, relaxations of a supercell with an antisite pair (90 atoms, 2 defect positions): 1.7 min on 16 vCPUs (AMD EPYC).", "r²SCAN relaxation in a fixed cell, 7 runs (90 atoms, 3×3×3 k-mesh): from 67 s (6 steps) to 2.9 min (spin-polarised, 7 steps) on 16 vCPUs (AMD EPYC), summing to 13 min.", "r²SCAN single point, 3 runs (90 atoms, 3×3×3 k-mesh, spin-polarised): 1.8 to 2.5 min each on 16 vCPUs (AMD EPYC), summing to 6.5 min.", "r²SCAN single point, 2 runs (5 atoms): 6 s (486 k-points) and 20 s (3,888 k-points) on 4 vCPUs (AMD EPYC).", "r²SCAN single point (90 atoms, 6×6×6 k-mesh, spin-polarised): 6.4 min on 32 vCPUs (AMD EPYC).", "Together these used 9.1 vCPU-hours.", "Its runs, timed or not, include those on the perfect crystal."]}}